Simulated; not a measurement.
{"formula": "Rb3CoO2", "space_group": "Pnma", "property": "magnetic ordering temperature, exchange couplings and magnons", "method": {"name": "r²SCAN fit to collinear orders' energies, with a classical Monte Carlo", "program": "The DFT code and UppASD 6.0.2", "known_error": "On insulators in our tests, it came within a quarter of the measured ordering temperature for 8 of 17, and was mostly too high."}, "notes": ["The couplings are from the energies of collinear orders, with the relaxed crystal held. 15 runs were made, in cells of up to 48 atoms. The k-meshes have 8 to 18 points.", "The magnons are from linear spin-wave theory without anisotropy.", "The Curie–Weiss temperature is much rougher than an ordering temperature, and can have the wrong sign where couplings compete.", "A coupling's neighbours are the number of such pairs that an atom of its first site has, on average.", "With the same couplings, quantum spins S would have mean-field and Curie–Weiss temperatures (S + 1)/S times as large as these classical ones.", "The remaining notes are on the crystal's structure and ground state.", "r²SCAN can choose the wrong magnetic order, or give one to a crystal that really has none."], "caution": "The crystal's structure or ground state is in some doubt; see the notes after the results.", "structure": {"cell": {"a": 12.318, "b": 7.671, "c": 6.193}, "sites": [["Rb", "4c", 0.1022, 0.25, 0.2227], ["Rb", "8d", 0.1367, 0.0007, 0.6848], ["Co", "4c", 0.3808, 0.25, 0.6952], ["O", "4c", 0.2851, 0.25, 0.4862], ["O", "4c", 0.4703, 0.25, 0.9139]], "relaxed_in": "r²SCAN", "starting_structure": "a measured one from the Crystallography Open Database"}, "values": {"neel_temperature_K": 4.5, "mean_field_temperature_K": 8.6, "curie_weiss_temperature_K": -11, "model_keeps_the_order": true, "magnon_bandwidth_meV": 2.3, "fastest_magnon_speed_km_per_s": 1.1, "slowest_magnon_speed_km_per_s": 0.54, "mean_spins_with_what_they_induce_μB": {"Co": 2.0}, "chief_couplings": [{"pair": "Co–Co", "distance_Å": 5.4, "neighbours": 2, "spins": "opposed", "J_meV": -0.97}, {"pair": "Co–Co", "distance_Å": 5.89, "neighbours": 4, "spins": "parallel", "J_meV": 0.04}, {"pair": "Co–Co", "distance_Å": 6.13, "neighbours": 2, "spins": "opposed", "J_meV": -0.1}, {"pair": "Co–Co", "distance_Å": 6.19, "neighbours": 2, "spins": "opposed", "J_meV": -0.17}, {"pair": "Co–Co", "distance_Å": 6.19, "neighbours": 2, "spins": "parallel", "J_meV": -0.08}, {"pair": "Co–Co", "distance_Å": 7.67, "neighbours": 2, "spins": "parallel", "J_meV": -0.15}, {"pair": "Co–Co", "distance_Å": 8.27, "neighbours": 2, "spins": "opposed", "J_meV": -0.03}]}, "ground_state": {"method": "r²SCAN", "program": "dft", "energy_above_hull_meV_per_atom": 0, "magnetic_order": "antiferromagnetic"}, "notes_on_the_results": {"notes": ["They are fitted to E = −Σ J e·e over pairs of unit vectors, so a positive J favours parallel spins. There are 7 couplings, out to 8.3 Å, which take in those of longer bonds. The fit misses the energies by 0.01 meV per spin, where those energies span 2.5 meV per spin.", "All of one atom's couplings add up to: Co +2.24 meV. In such a sum each counts as positive where it favours this order. In the model, parallel spins lie 2.5 meV per spin above this order, with the structure held.", "In the model this order is stable against every small turn, so no spiral, canting or other order lies lower.", "The remaining notes are on the crystal's structure and ground state.", "Without a U, the gap in r²SCAN of a compound with moments on an open d shell can be several times too narrow."]}, "run_times": {"this_property": ["r²SCAN single point, 3 runs (24 atoms, 18 k-points, spin-polarised): 50 to 77 s each on 4 vCPUs (AMD EPYC), summing to 3.4 min.", "r²SCAN single point, 12 runs (spin-polarised): from 15 s (24 atoms, 18 k-points) to 39 s (48 atoms, 8 k-points) on 16 vCPUs (AMD EPYC), summing to 5.4 min.", "UppASD, classical Heisenberg Monte Carlo temperature scan with the model's ground state and spin waves (4 spins and 32 couplings per cell, supercells of some thousands of spins): 15 s on 16 vCPUs (Intel Xeon).", "Together these used 1.7 vCPU-hours."]}}